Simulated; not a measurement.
{"film": "amorphous SiO₂ with one OH group to six Si", "guest": "Ni", "method": "Plane-wave PAW DFT in our DFT code, at Γ, in fixed periodic cells with one added atom of the guest. Many starts were proposed by a learned potential, and r²SCAN found every structure here, with a cutoff of 330 eV, coarse grids and a held total spin. Energies are single points at those structures, with a free spin and the program's search for lower electronic states, in r²SCAN, r²SCAN+rVV10 and PBEsol at 570 eV, and in HSE06 and DD-PBE0 at 510 eV. (The cutoffs are smooth, and the program's warnings quote their upper ends, 10% higher.) Another method may prefer another site, spin or path than r²SCAN's. DD-PBE0 is PBE0 with 1/ε∞ of exact exchange, here 0.47. A full shell with a wide gap was tested for a magnetic state only in r²SCAN. There is no spin–orbit coupling, and no thermal or zero-point term. A cell's highest filled and lowest empty Kohn–Sham levels are given where they lie at the guest, shifted for its images, which can put them outside the gap.", "cells": "The film is modelled by 5 periodic cells, with no surface, which were chosen from 12 for a low energy and a wide gap. Each was built from chosen groups, with no dangling bond, by Wooten, Winer and Weaire's bond switching on our own rough springs, at a chosen 2.15 g/cm³, so its chemistry is assumed, and a deposited film has more defects. The learned potential PET-MAD-S 1.6 then relaxed each, with or without a brief anneal, and kept whichever of 60 or more local disturbances lowered it, and r²SCAN+rVV10 relaxed it to zero stress. This record uses 3 of them.", "check_against_measurements": "We found no measured energy of solution or charge level to check these against. Ten ions' bonds in silica, two silicate glasses and As₂Se₃ were a mean of 3.7% from those in X-ray absorption, and mostly too long, which missed our mark of 3%. The measured ions have compensating charges nearby, which these lack, and six are in a glass of another composition.", "known_errors": "Cells scatter by a median 0.14 eV, and in 10 trials another seed's first search moved the stablest energy by a mean of 0.15 eV (each about 6% of a typical one), and at worst by 0.65 eV. In cells four times as large, 9 energies at charge +1 moved by a mean of 0.02 eV (about 1%), 16 at +2 by 0.10 eV (2%), and 10 at higher charges by 0.25 eV (5%), and at worst by 0.53 eV. About a tenth of charged sites have a potential that is centred away from the guest, and can be further off. VASP's r²SCAN, at the same structures, differed from 21 energies of solution by a mean of 0.04 eV (1.5%). A search twice as hard found a site over 0.1 eV lower for 16 of 81 charges, and ended that much higher for 3. Real films have rarer and deeper sites, and other defects, than a few small cells do, and their density may differ.", "film_alone": {"atoms_in_a_cell": {"Si": 36, "O": 75, "H": 6}, "density_g_per_cm3": 2.2, "r²SCAN_permittivity_at_Γ_as_a_median_of_three_cells": {"static": 3.94, "optical": 2.13}, "gap_at_Γ_eV": {"r²SCAN": 6.36, "r²SCAN+rVV10": 6.23, "PBEsol": 5.64, "HSE06": 7.5, "DD-PBE0": 10.59}}, "definitions": "An energy of solution is that of moving one atom from its own crystal (ferromagnetic fcc Ni, relaxed in each semilocal method on a dense mesh), or from the vacuum, to the lowest site found in a cell. Any electrons go to or from the middle of that method's gap. A real contact sets another Fermi level, and each eV higher adds the charge × 1 eV, so a negative energy needn't mean that the metal dissolves. A charge is the whole cell's, and needn't be the guest's oxidation state. Its images are corrected by Kumagai and Oba's scheme. Charges from −1 to +3 were tried. A learned potential relaxed over 100 starts in a cell, in its voids and its bonds, and at each charge r²SCAN relaxed the lowest few and some others. The guest replaces no atom, so a slow reaction with the film could end lower. A charge has values only if r²SCAN leaves no loose electron, hole or spin in the film in at least half of the cells, though the film's own bonds may take up or give a pair of electrons. A level under 0 or over the gap lies in a band. Two of the film's atoms count as bonded up to 0.33 Å over their covalent radii's sum, unless both are Si, Ge, B or P and they share two or more N, O or C neighbours. A bond is listed as broken or made only if their distance also changes by over 0.5 Å, and a metal's contacts with metals, Si or Ge aren't listed.", "stablest_charge_at_mid-gap": {"r²SCAN": "+1", "r²SCAN+rVV10": "+1", "PBEsol": "+1", "HSE06": "+1", "DD-PBE0": "+1"}, "its_mean_energy_of_solution_eV": {"from_its_crystal": {"r²SCAN": 2.02, "r²SCAN+rVV10": 1.96, "PBEsol": 2.62}, "from_the_free_atom": {"r²SCAN": -2.57, "r²SCAN+rVV10": -2.89, "PBEsol": -2.84, "HSE06": -2.54, "DD-PBE0": -2.6}}, "references'_moments_μB": {"the_free_atom": 2.0, "an_atom_of_its_crystal": {"r²SCAN": 0.7, "r²SCAN+rVV10": 0.7, "PBEsol": 0.6}}, "mean_charge_levels_over_the_valence_edge_eV": {"r²SCAN": {"+2/+1": 1.91, "+1/0": 3.36, "0/−1": 4.98}, "r²SCAN+rVV10": {"+2/+1": 1.91, "+1/0": 3.36, "0/−1": 4.96}, "PBEsol": {"+2/+1": 1.05, "+1/0": 3.54, "0/−1": 4.04}, "HSE06": {"+2/+1": 2.71, "+1/0": 4.55, "0/−1": 5.94}, "DD-PBE0": {"+2/+1": 5.16, "+1/0": 6.21, "0/−1": 8.49}}, "methods_agree_on": {"the_stablest_charge": true, "the_sign_from_its_crystal": true, "the_sign_from_the_free_atom": true}, "by_charge": {"−1": {"mean_from_its_crystal_eV": {"r²SCAN": 4.0, "r²SCAN+rVV10": 4.04, "PBEsol": 4.56}, "mean_from_the_free_atom_eV": {"r²SCAN": -0.6, "r²SCAN+rVV10": -0.8, "PBEsol": -0.9, "HSE06": 0.44, "DD-PBE0": 1.51}}, "0": {"mean_from_its_crystal_eV": {"r²SCAN": 2.2, "r²SCAN+rVV10": 2.2, "PBEsol": 3.34}, "mean_from_the_free_atom_eV": {"r²SCAN": -2.39, "r²SCAN+rVV10": -2.64, "PBEsol": -2.12, "HSE06": -1.74, "DD-PBE0": -1.69}, "r²SCAN_lowest_sites": {"cell 1": {"film's_bonds_changed": {"broken": {"O–H": 1}}, "neighbours_Å": "H 1.53, O 1.90, O 2.11, O 2.14, O 2.31", "guest's_Bader_charge_e": 1.08, "cell's_moment_μB": 2.0, "guest's_Hirshfeld_moment_μB": 1.65, "highest_filled_level": {"over_the_film's_valence_edge_eV": 2.93, "share_on_the_guest": 0.36}, "lowest_empty_level": {"over_the_film's_valence_edge_eV": 5.06, "share_on_the_guest": 0.8}, "atoms_within_3.6_Å_of_the_guest_xyz": "H -0.04 0.99 -1.16; O -0.30 -1.87 0.18; O 2.11 0.01 -0.01; O -2.01 0.44 0.57; O 0.42 1.54 1.68; H -2.04 1.41 0.63; H 2.41 0.71 -0.62; O -0.11 -0.73 2.87; Si -1.65 -2.53 0.67; Si 0.46 0.75 3.12; Si 0.09 3.04 1.17; Si -3.29 -0.33 -0.11; Si 3.22 -1.11 0.46; O -1.46 3.08 0.64; O -2.98 -1.90 -0.08"}, "cell 2": {"film's_bonds_changed": {"broken": {"Si–O": 1, "O–H": 2}, "made": {"Si–O": 1, "O–H": 1}}, "neighbours_Å": "H 1.52, O 1.83, O 2.06, O 2.35", "guest's_Bader_charge_e": 1.09, "cell's_moment_μB": 2.0, "guest's_Hirshfeld_moment_μB": 1.65, "highest_filled_level": {"over_the_film's_valence_edge_eV": 2.29, "share_on_the_guest": 0.34}, "lowest_empty_level": {"over_the_film's_valence_edge_eV": 4.58, "share_on_the_guest": 0.86}}, "cell 3": {"film's_bonds_changed": {"broken": {"O–H": 2}, "made": {"H–H": 1}}, "neighbours_Å": "O 1.79, O 1.83, O 2.06", "guest's_Bader_charge_e": 1.28, "cell's_moment_μB": 2.0, "guest's_Hirshfeld_moment_μB": 1.67, "highest_filled_level": {"over_the_film's_valence_edge_eV": 1.55, "share_on_the_guest": 0.55}, "lowest_empty_level": {"over_the_film's_valence_edge_eV": 3.79, "share_on_the_guest": 0.84}, "atoms_within_3.6_Å_of_the_guest_xyz": "O 1.38 -1.14 -0.12; O 0.20 1.71 -0.61; O -0.93 0.42 1.79; O -2.73 0.96 0.03; O -2.48 -1.57 -0.59; Si 1.60 2.32 -1.04; O 1.57 1.33 2.27; Si 0.23 0.78 2.96; Si -2.43 1.14 1.60; Si 2.86 -1.53 0.27; O 2.49 1.31 -1.99; Si -3.38 -0.23 -0.88"}}}, "+1": {"mean_from_its_crystal_eV": {"r²SCAN": 2.02, "r²SCAN+rVV10": 1.96, "PBEsol": 2.62}, "mean_from_the_free_atom_eV": {"r²SCAN": -2.57, "r²SCAN+rVV10": -2.89, "PBEsol": -2.84, "HSE06": -2.54, "DD-PBE0": -2.6}, "r²SCAN_lowest_sites": {"cell 1": {"charge_correction_in_that_eV": 0.41, "film's_bonds_changed": "none", "neighbours_Å": "O 1.96, O 1.98, O 2.13", "guest's_Bader_charge_e": 0.76, "cell's_moment_μB": 1.0, "guest's_Hirshfeld_moment_μB": 0.95, "highest_filled_level": {"over_the_film's_valence_edge_eV": 2.84, "share_on_the_guest": 0.92}, "lowest_empty_level": {"over_the_film's_valence_edge_eV": 4.65, "share_on_the_guest": 0.81}, "atoms_within_3.6_Å_of_the_guest_xyz": "O -0.13 -1.88 -0.54; O -0.62 1.84 0.40; O 2.07 0.36 -0.36; H 0.18 -1.99 -1.45; O -2.57 0.33 -0.22; H -0.77 2.11 1.34; Si -1.98 1.81 -0.54; O 0.02 -0.05 -3.10; Si 2.96 -1.05 -0.40; O -1.52 1.85 -2.08; Si 2.67 1.64 0.51; Si -0.25 -3.27 0.37; O 2.20 1.52 2.02; O 2.81 -1.51 1.13; O 2.48 -2.17 -1.44"}, "cell 2": {"charge_correction_in_that_eV": 0.4, "film's_bonds_changed": "none", "neighbours_Å": "O 2.04, O 2.06, O 2.10, O 2.23", "guest's_Bader_charge_e": 0.79, "cell's_moment_μB": 1.0, "guest's_Hirshfeld_moment_μB": 0.95, "highest_filled_level": {"over_the_film's_valence_edge_eV": 3.07, "share_on_the_guest": 0.91}, "lowest_empty_level": {"over_the_film's_valence_edge_eV": 5.21, "share_on_the_guest": 0.87}, "atoms_within_3.6_Å_of_the_guest_xyz": "O 0.74 1.56 1.08; O 0.64 1.00 -1.69; O -1.81 -0.83 -0.66; O -0.79 -1.39 1.56; H -0.02 1.17 -2.37; Si -0.72 2.33 1.31; Si -2.22 -1.54 0.76; O -1.81 1.35 2.02; O -1.26 2.83 -0.12; O 2.86 1.37 -0.49; Si -2.45 -0.28 -2.07; Si 2.27 1.19 -1.97; Si 2.25 2.22 0.74; O 2.51 -1.94 -0.73; O -2.15 1.32 -2.13; O 0.84 -1.78 -2.65"}, "cell 3": {"charge_correction_in_that_eV": 0.39, "film's_bonds_changed": "none", "neighbours_Å": "O 2.03, O 2.08, O 2.11, O 2.35", "guest's_Bader_charge_e": 0.77, "cell's_moment_μB": 1.0, "guest's_Hirshfeld_moment_μB": 0.96, "highest_filled_level": {"over_the_film's_valence_edge_eV": 2.83, "share_on_the_guest": 0.92}, "lowest_empty_level": {"over_the_film's_valence_edge_eV": 4.94, "share_on_the_guest": 0.86}, "atoms_within_3.6_Å_of_the_guest_xyz": "O -2.00 -0.09 0.34; O 1.06 0.75 1.62; O 1.74 -0.23 -1.17; O -0.36 -1.54 -1.75; H 1.31 -0.06 2.12; H -2.44 0.71 0.04; Si 1.27 -1.64 -1.83; Si -2.50 -0.68 1.82; Si 2.42 1.69 1.42; O -1.74 -2.11 1.94; Si 3.16 0.60 -1.09; O 1.83 -2.84 -0.95; O -1.99 0.43 2.86; O 1.93 2.95 0.53; O -2.03 0.03 -2.94; O 3.47 0.84 0.48"}}}, "+2": {"mean_from_its_crystal_eV": {"r²SCAN": 3.29, "r²SCAN+rVV10": 3.16, "PBEsol": 4.39}, "mean_from_the_free_atom_eV": {"r²SCAN": -1.3, "r²SCAN+rVV10": -1.69, "PBEsol": -1.07, "HSE06": -1.5, "DD-PBE0": -2.46}, "r²SCAN_lowest_sites": {"cell 1": {"charge_correction_in_that_eV": 1.67, "film's_bonds_changed": "none", "neighbours_Å": "O 1.97, O 2.02, O 2.06, O 2.08, O 2.11", "guest's_Bader_charge_e": 1.41, "cell's_moment_μB": 2.0, "guest's_Hirshfeld_moment_μB": 1.74, "lowest_empty_level": {"over_the_film's_valence_edge_eV": 1.0, "share_on_the_guest": 0.88}}, "cell 2": {"charge_correction_in_that_eV": 1.65, "film's_bonds_changed": "none", "neighbours_Å": "O 2.03, O 2.08, O 2.09, O 2.12, O 2.18", "guest's_Bader_charge_e": 1.4, "cell's_moment_μB": 2.0, "guest's_Hirshfeld_moment_μB": 1.75, "lowest_empty_level": {"over_the_film's_valence_edge_eV": 0.66, "share_on_the_guest": 0.87}}, "cell 3": {"charge_correction_in_that_eV": 1.7, "film's_bonds_changed": "none", "neighbours_Å": "O 2.01, O 2.01, O 2.02, O 2.02", "guest's_Bader_charge_e": 1.41, "cell's_moment_μB": 2.0, "guest's_Hirshfeld_moment_μB": 1.78, "lowest_empty_level": {"over_the_film's_valence_edge_eV": 0.35, "share_on_the_guest": 0.88}, "atoms_within_3.6_Å_of_the_guest_xyz": "O -1.12 -1.13 1.22; O 1.73 0.03 1.04; O 0.75 -1.37 -1.27; O -0.22 1.76 -0.98; H 0.10 -2.06 -1.51; H 1.85 0.80 1.61; O 0.67 2.56 1.36; Si 0.61 3.02 -0.19; Si -0.78 -0.95 2.91; Si -1.56 -2.73 0.78; Si 2.31 -1.29 -1.94; Si 2.95 -1.14 0.94; O -0.46 0.57 3.23; Si -1.21 1.98 -2.37; O -2.47 1.01 -2.13; O -1.65 -2.88 -0.83; O 3.27 -1.18 -0.65"}}}}, "charges_with_no_value": {"+3": "In r²SCAN a hole lies in the film, or in a new bond between its anions, in most or all of the cells."}, "doubts": ["Some of these results are doubtful; see the notes after them."], "notes_on_the_results": {"doubts": ["At charge −1 in cell 2, the film ends 0.27 eV lower in r²SCAN once the guest is taken out again, and that gain isn't counted.", "At charge 0 in cell 2, the film ends 0.27 eV lower in r²SCAN once the guest is taken out again, and that gain isn't counted."]}, "run_times": ["the guest's starting places, by geometry alone, 3 runs: 12 s each on 4 vCPUs (Intel Xeon).", "relaxations with a learned potential, and not DFT, 30 runs (118 atoms): 6 to 35 s each on one shared H100.", "relaxations at each charge, in r²SCAN at the searches' cutoff, in our DFT code, 3 runs (118 atoms): 187 to 207 s each on one H100.", "single points in r²SCAN, then r²SCAN+rVV10, then PBEsol, with the search for lower states, in our DFT code, 15 runs (117 to 118 atoms): 43 to 405 s each on 8 vCPUs (AMD EPYC, AMD EPYC 9755, Intel Xeon, Intel Xeon 6975P-C, Intel Xeon Platinum 8488C).", "single points in HSE06, then DD-PBE0, with the search for lower states, in our DFT code, 3 runs (117 atoms): 13 to 15 s each on one H200.", "relaxations at each charge, in r²SCAN at the searches' cutoff, in our DFT code, 3 runs (118 atoms): 659 to 1,468 s each on 4 vCPUs (AMD EPYC, AMD EPYC 9755).", "single points in HSE06, then DD-PBE0, with the search for lower states, in our DFT code, 12 runs (118 atoms): 27 to 49 s each on one H100.", "relaxations of the film with the guest taken out, in r²SCAN at the searches' cutoff, in our DFT code, 3 runs (117 atoms): 296 to 395 s each on 4 vCPUs (AMD EPYC, AMD EPYC 9755).", "single points in r²SCAN, with the search for lower states, in our DFT code, 3 runs (117 atoms): 100 to 224 s each on 8 vCPUs (AMD EPYC 9755, Intel Xeon 6975P-C).", "the free atom in r²SCAN, in our DFT code (1 atoms): 366 s on 8 vCPUs (AMD EPYC).", "the free atom in r²SCAN+rVV10, in our DFT code (1 atoms): 402 s on 8 vCPUs (AMD EPYC).", "the free atom in PBEsol, in our DFT code (1 atoms): 344 s on 8 vCPUs (AMD EPYC).", "the free atom in HSE06, in our DFT code (1 atoms): 171 s on 8 vCPUs (AMD EPYC).", "the free atom in DD-PBE0, in our DFT code (1 atoms): 137 s on 8 vCPUs (AMD EPYC).", "the guest's own crystal, relaxed in r²SCAN, in our DFT code (1 atoms): 9 s on 8 vCPUs (AMD EPYC).", "the guest's own crystal, relaxed in r²SCAN+rVV10, in our DFT code (1 atoms): 8 s on 8 vCPUs (AMD EPYC).", "the guest's own crystal, relaxed in PBEsol, in our DFT code (1 atoms): 8 s on 8 vCPUs (AMD EPYC)."]}